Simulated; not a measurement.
{"formula": "Pd6GaSn2", "space_group": "P-62m", "property": "electric field gradients and quadrupole couplings", "method": {"name": "r²SCAN", "program": "our DFT code", "known_error": "In our tests on 74 crystals, 83 quadrupole couplings of various elements lay typically 10% from the measured ones, and within 25% four times in five, though small ones can be far off."}, "notes": ["The gradients are for atoms at rest. Vzz is the tensor's principal value of largest size. A coupling is the size of eQVzz/h, for the isotope's tabulated quadrupole moment Q (Stone, IAEA, INDC(NDS)-0833, 2021). A site's number counts its element's sites in the structure's order.", "Spin–orbit coupling is left out, which can move the gradients at and beside Sn. In our tests it moved some heavy elements' by next to nothing, and Bi's in Bi₂Se₃ by over half."], "caution": "Some of these results are doubtful; see the notes after them.", "values": {"sites": {"Pd1": {"Vzz_1e21_V_per_m2": 3.78, "asymmetry": 0.85, "isotope": "105Pd", "quadrupole_coupling_size_MHz": 60.3, "highest_NQR_line_MHz": 16.4}, "Pd2": {"Vzz_1e21_V_per_m2": 3.21, "asymmetry": 0.08, "isotope": "105Pd", "quadrupole_coupling_size_MHz": 51.3, "highest_NQR_line_MHz": 15.4}, "Ga": {"Vzz_1e21_V_per_m2": -0.1, "asymmetry": 0.0, "Vzz_axis": "along c", "isotope": "69Ga", "quadrupole_coupling_size_MHz": 0.398, "highest_NQR_line_MHz": 0.199}, "Sn": {"Vzz_1e21_V_per_m2": 13.3, "asymmetry": 0.0}}}, "structure": {"cell": {"a": 7.086, "c": 3.378}, "sites": [["Pd", "3f", 0.3823, 0, 0], ["Pd", "3g", 0.7394, 0, 0.5], ["Ga", "1a", 0, 0, 0], ["Sn", "2d", "1/3", "2/3", 0.5]], "relaxed_in": "r²SCAN", "starting_structure": "a calculated one from the Alexandria database"}, "ground_state": {"method": "r²SCAN", "program": "our DFT code", "energy_above_hull_meV_per_atom": 1, "magnetic_order": "none"}, "notes_on_the_results": {"notes": ["By Löwdin's projections, Ga's p orbital along the axis of Vzz holds 0.70 electrons, and the two across it 0.77 each on average. These counts move charge from anions to cations, so they compare only between sites with like neighbours, and to about 0.03 electron. In our tests an imbalance of under 0.2 electron followed the gradient poorly.", "The gradient at Pd1 and Pd2 is what is left of large parts that cancel. In our repeats of gradients over 0.3 × 10²¹ V/m² that passed our other checks, our DFT code's and VASP's sizes differed by over a quarter at 3 of 36 sites of Pd and 12 of 55 of Pt.", "At Pd1, Pd2 and Sn, a coarser mesh of k-points may change the gradient by up to a quarter, or by 0.04 × 10²¹ V/m² where it is small.", "Where the asymmetry is near 1, Vzz's sign and axis say little."]}, "run_times": {"this_property": ["Our DFT code, r²SCAN single point with electric field gradients (9 atoms, 3,456 k-points): 23 s on 16 vCPUs (AMD EPYC).", "Our DFT code, r²SCAN single point with electric field gradients (9 atoms, 1,539 k-points): 53 s on 4 vCPUs (AMD EPYC).", "Our DFT code, r²SCAN single point (9 atoms, 735 k-points): 37 s on 4 vCPUs (AMD EPYC).", "Together these used 12 vCPU-minutes."]}}